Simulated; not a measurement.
{"formula": "HfRh5Zn4", "space_group": "P4/mmm", "property": "orbital make-up of the electronic states", "method": {"name": "r²SCAN, with Löwdin's projections of the states", "program": "our DFT code", "known_error": "In our tests on 61 crystals, our DFT code and VASP agreed within 0.05 eV on a centre and 1 point on a share nine times in ten, but another choice of orbitals often changes a share by 10 to 60% of itself, and typically moves a centre by 0.1 eV, or by 0.3 for an early metal's d and 0.7 for a metal's p."}, "notes": ["Our DFT code projects the states on free atoms' orbitals, made orthogonal by Löwdin's method, and our own script averages over energy, so counts and shares are approximate.", "A shell's centre is the mean energy of the middle 80% of its filled states, over all its element's atoms, and its marks are the means around their 10% and 90% points. Its count includes its share of the bonds, so a formally empty shell has one too.", "In our tests against measurement (in arXiv:1505.05245 and arXiv:2007.11150), r²SCAN put the d states of Zn and Cd 1.6 to 3.2 eV too high.", "Energies are from the Fermi level, and states are counted down to −12 eV, or −17 for Hf 5d and Zn 3d. A shell may have gaps between its marks, so its centre is a mean and needn't be a level. Weight in a distant band can pull a mark far out, and the centre too.", "Densities of states are of both spins, and are converged to about 5%, except beside narrow peaks and in dips. Those at the Fermi level are averaged over about 0.1 eV, so beside a steep edge they take in its tail.", "The rest of the states lies in shells that aren't named, such as most elements' outer s, or in no orbital, as between the atoms. Most metals' empty p shells aren't projected on, so their neighbours' counts and shares take in part of that weight.", "These states are calculated without spin–orbit coupling, which would split Hf 5d."], "structure": {"cell": {"a": 3.094, "c": 14.732}, "sites": [["Hf", "1a", 0, 0, 0], ["Rh", "1d", 0.5, 0.5, 0.5], ["Rh", "2h", 0.5, 0.5, 0.108], ["Rh", "2h", 0.5, 0.5, 0.304], ["Zn", "2g", 0, 0, 0.2116], ["Zn", "2g", 0, 0, 0.4032]], "relaxed_in": "r²SCAN", "starting_structure": "a calculated one from the Alexandria database"}, "values": {"filled_shells": {"Hf 5d": {"electrons_per_atom": 2.9, "centre_eV": -3.38, "lower_mark_eV": -5.3, "upper_mark_eV": -1.2}, "Rh 4d": {"electrons_per_atom": 8.6, "centre_eV": -2.31, "lower_mark_eV": -4.8, "upper_mark_eV": -0.6}, "Zn 3d": {"electrons_per_atom": 10.0, "centre_eV": -6.84, "lower_mark_eV": -7.2, "upper_mark_eV": -6.0}}, "states_at_the_fermi_level_per_eV_per_atom": 0.37, "mean_states_per_eV_per_atom_in_ranges_from_the_fermi_level": {"−1.5 to 0 eV": 1.0, "−0.3 to 0 eV": 0.44, "0 to 0.3 eV": 0.34, "0 to 1.5 eV": 0.34}, "shares_at_the_fermi_level_percent": {"Rh 4d": 67, "Hf 5d": 7, "Zn 3d": 2, "the rest": 24}, "states_at_the_fermi_level_per_eV_per_atom_of_its_element": {"Hf 5d": 0.24, "Rh 4d": 0.49, "Zn 3d": 0.016}}, "ground_state": {"method": "r²SCAN", "program": "our DFT code", "energy_above_hull_meV_per_atom": 63, "magnetic_order": "none"}, "notes_on_the_results": {"notes": ["Within 1.5 eV of the Fermi level the density of states, per eV and atom and averaged over about 0.1 eV, is highest (1.32) at −0.65 eV. Within 1.5 eV of the Fermi level it is lowest (0.24) at +0.65 eV."]}, "run_times": {"this_property": ["Our DFT code, r²SCAN single point with density of states (10 atoms, 363 k-points, 2,205-point k-mesh for the density of states): 23 s on 16 vCPUs (Intel Xeon)."]}}